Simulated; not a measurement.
{"formula": "SrSn5Te6", "space_group": "C2/m", "property": "relaxed structure and formation energy", "method": {"name": "r²SCAN+rVV10", "program": "our DFT code"}, "notes": ["A learned potential took the relaxation's first steps, and DFT finished it. No distortion of lower symmetry was looked for, except any that an order of spins or orbitals brings, so the crystal may be unstable against one.", "The values with spin–orbit coupling rest on a further run, with no atom moved. All the others leave it out. In our tests on six compounds, our DFT code and VASP differed by 0.01 eV per atom on average in the coupling's effect on the formation energy.", "The hull is built from a list of measured and predicted phases of these elements, in the same method. Most of those were relaxed by a learned potential and then loosely by DFT, which in a few left the potential's cell as it was.", "A label such as Sn1 counts that element's sites, in the structure's order.", "The formation energy is relative to fcc Sr (ferromagnetic in r²SCAN+rVV10, unlike the real metal; the moments lower that metal by about 8 meV per Sr atom), grey Sn and trigonal Te.", "Our list of phases has no other structure of this formula, so none was compared.", "Without spin–orbit coupling, a narrow gap in r²SCAN+rVV10 of a compound of Sb, Te, Hg or Tl can be too wide as well as too narrow.", "With spin–orbit coupling a gap in r²SCAN+rVV10 is usually too narrow, so it needn't be nearer the real one than the gap without."], "caution": "Some of these results are doubtful; see the notes after them.", "values": {"formation_energy_eV_per_atom": -0.547, "energy_above_hull_meV_per_atom": 29, "cohesive_energy_eV_per_atom": 3.41, "band_gap_eV": 0.51, "gap_is_direct": true, "least_direct_gap_eV": 0.51, "density_g_per_cm3": 6.1, "volume_Å3_per_atom": 32.81, "magnetic_order": "none", "formation_energy_with_spin_orbit_eV_per_atom": -0.533, "band_gap_with_spin_orbit_eV": 0.36, "least_direct_gap_with_spin_orbit_eV": 0.36, "dimensions_of_bonding": 3, "is_polar": false, "nearest_neighbours_Å": {"Sn–Te": 3.14, "Sr–Te": 3.26}, "neighbours": {"Sr": "6 Te (2 at 3.26 and 4 at 3.28 Å) [SrTe₆ octahedron]", "Sn1": "6 Te (2 at 3.14 and 4 at 3.21 Å) [SnTe₆ octahedron]", "Sn2": "6 Te (4 at 3.19 and 2 at 3.20 Å) [SnTe₆ octahedron]", "Sn3": "6 Te (2 at 3.16, 2 at 3.20 and 2 at 3.21 Å) [SnTe₆ octahedron]", "Te1": "5 Sn (1 at 3.14, 2 at 3.19 and 2 at 3.20 Å) and 1 Sr at 3.26 Å", "Te2": "5 Sn at 3.16 to 3.21 Å and 1 Sr at 3.28 Å"}, "lowest_mixture_of_other_formulas": [{"formula": "SnTe", "space_group": "Fm-3m", "share_of_atoms": 0.833, "formation_energy_eV_per_atom": -0.283, "structure_is_from": "the Materials Project"}, {"formula": "SrTe", "space_group": "Fm-3m", "share_of_atoms": 0.167, "formation_energy_eV_per_atom": -2.04, "structure_is_from": "the Materials Project"}], "energy_above_that_mixture_meV_per_atom": 29}, "structure": {"cell": {"a": 7.846, "b": 13.583, "c": 7.837, "beta": 109.47}, "sites": [["Sr", "2a", 0, 0, 0], ["Sn", "2d", 0, 0.5, 0.5], ["Sn", "4g", 0, 0.3327, 0], ["Sn", "4h", 0, 0.1638, 0.5], ["Te", "4i", 0.2581, 0, 0.7485], ["Te", "8j", 0.2443, 0.3292, 0.745]], "relaxed_in": "r²SCAN+rVV10", "before_relaxation": {"source": "a calculated one from the Alexandria database", "space_group": "C2/m", "cell": {"a": 7.933, "b": 13.718, "c": 7.918, "beta": 109.45}, "sites": [["Sr", "2a", 0, 0, 0], ["Sn", "2d", 0, 0.5, 0.5], ["Sn", "4g", 0, 0.333, 0], ["Sn", "4h", 0, 0.1638, 0.5], ["Te", "4i", 0.2576, 0, 0.7481], ["Te", "8j", 0.2445, 0.3292, 0.7453]]}}, "notes_on_the_results": {"notes": ["With a gap as narrow as this crystal's, r²SCAN+rVV10 can put the wrong valley lowest, as it does in Ge.", "Through its 6 Te, Sr shares edges with 12 Sn, and corners with 6 Sn. Through their 6 Te, Sn1 and Sn3 each share edges with 2 Sr and 10 Sn, and corners with 2 Sr and 4 Sn (Sn–Te–Sn 177°). Through its 6 Te, Sn2 shares edges with 3 Sr and 9 Sn, and corners with 6 Sn (Sn–Te–Sn 177°).", "The relaxed crystal is itself among the listed phases, one from Alexandria.", "No moments survive from a start with parallel spins.", "The band gap is direct, at the zone-boundary point k = (0, 1, 0). Here k is in the reciprocal axes of the conventional cell.", "Spin–orbit coupling changes the gap by at most a third, and on average narrows the direct gaps by under a third of the least one, so the bands are taken not to be inverted by it."], "on_the_method": {"known_error": "On compounds with a large volume per atom in our tests, it missed measured formation enthalpies by 0.06 eV per atom and volumes by 1.7% on average. Its competing phases and elements may have used any of our builds. Put on one zero, their energies agreed within 0.13 meV per atom in nine of ten, but about one magnetic run in fifty ended in another state."}}, "run_times": {"relaxation_and_ground_state": ["The learned potential PET-MAD, first guess at the structure, which DFT may not use (12 atoms): 19 s on 4 vCPUs (AMD EPYC).", "Our DFT code, r²SCAN+rVV10 single point, 2 runs (12 atoms): 9 s (3×3×3 k-mesh, spin-polarised) and 9 s (36 k-points) on 4 vCPUs (AMD EPYC).", "Our DFT code, r²SCAN+rVV10 single point (12 atoms, 5×5×5 k-mesh): 11 s on 16 vCPUs (AMD EPYC).", "Our DFT code, r²SCAN+rVV10 relaxation (12 atoms, 60 k-points, 7 steps): 19 s on 16 vCPUs (AMD EPYC).", "Our DFT code, r²SCAN+rVV10 single point with band energies, 2 runs (12 atoms, 4×4×4 k-mesh): 12 s (bands at 35 k-points) and 17 s (bands at 95 k-points) on 16 vCPUs (AMD EPYC).", "Our DFT code, r²SCAN+rVV10+SOC single point with band energies, 2 runs (12 atoms, 36 k-points): 19 s (bands at 10 k-points) and 24 s (with a search for the band edges over many further k-points) on 16 vCPUs (AMD EPYC).", "Together these used 30 vCPU-minutes."]}}